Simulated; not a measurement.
{"material": "amorphous SiO₂/largely crystalline HfO₂ with an oxide layer of 75% Lu and 25% Ge", "family": "dipole layers between amorphous silica and largely crystalline hafnia", "design": {"dopant": "Ge", "codopant": "Lu", "share": 75}, "added_cations_1e14_per_cm2": {"Ge": 1.81, "Lu": 5.44}, "method": "Learned potentials made this structure. NEP89 quenched the two films, and PET-MAD relaxed them, and then, with every mass set to 25 u, melted the middle of the stack at 5000 K, held it at 3200 K for 4.5 ps, cooled it to 1400 K in 9 ps and then to 100 K, and relaxed it. r²SCAN at 500 eV (PAW, Γ point, dipole correction) then relaxed it for up to 12 steps, towards 0.12 eV/Å. Atoms tagged 0 stayed where the potentials put them, and those tagged 2 moved as one body. The undoped stacks' and crystalline oxides' values were calculated beforehand in the DFT code, with the same PAW files. A threshold shift is the vacuum step of a blank, which is the same stack with a layer of HfO₂, less this stack's.", "check_against_measurements": "This method missed its check: for six elements, differences between mean shifts were 0.32 V off, where 0.25 was allowed and predicting no change gives 0.44. That supports a large change's direction, and not its size. The other quantities are unchecked. No measured shift was compared for Ge. No measured shift was compared for Lu.", "limits": "There is no silicon channel, gate metal or fixed charge, and the layer was put at the interface by hand. The potentials have no explicit long-range electrostatics. PET-MAD's energies favour large dipoles more than r²SCAN's do, so it probably exaggerates differences between layers. The slab's free faces can set its gap. The melt's height is fixed by an assumed volume for each oxide, which the added thickness mostly repeats.", "note": "This is one small glass. Its step scatters from glass to glass by 0.6 to 1.2 V, depending on the layer, so only the mean of many is a prediction. A state's shares are as the DFT code divides it among the atoms, and another division would give other shares.", "zero_of_the_shifts": "The blank only adds HfO₂ to HfO₂, which should shift nothing, yet its vacuum step lies 0.26 ± 0.05 V from that of the stack with no layer, for an unknown cause. So the zero of these shifts is unsure by about that much, and those from the blank were mostly more negative than the measured ones. This layer's mean shift is negative from the blank and positive from the stack with no layer, so the calculation doesn't show which way it moves a threshold.", "threshold_shift_of_all_cells_V": {"mean": -0.256, "standard_error": 0.082, "cells": 127, "mean_from_the_stack_with_no_layer": 0.015}, "r2SCAN": {"vacuum_step_hafnia_less_silica_eV": -1.464, "slab_gap_eV": 4.074, "highest_filled_state_shares": {"O": 0.92, "Si": 0.02, "Hf": 0.0, "Lu": 0.06, "Ge": 0.0}, "lowest_empty_state_shares": {"O": 0.43, "Si": 0.0, "Hf": 0.56, "Lu": 0.0, "Ge": 0.0}, "threshold_shift_V": 0.036, "largest_force_left_eV_per_angstrom": 0.115, "dopants": {"Ge": {"effective_coordination_number": 3.94, "oxygen_bond_angstrom": 1.744, "share_of_its_oxygens_on_Si": 0.62, "share_of_its_oxygens_on_Hf": 0.25}, "Lu": {"effective_coordination_number": 5.37, "oxygen_bond_angstrom": 2.216, "share_of_its_oxygens_on_Si": 0.58, "share_of_its_oxygens_on_Hf": 0.5}}, "Si_O_Si_bridges": 36, "oxygens_on_one_Si": 24, "O_O_bonds": 0}, "structure_from_the_learned_potentials": {"cell_angstrom": [10.5, 10.5, 29.0], "elements": "O Si Si Si O O O Si O O O Si Si O Si O Si Si Si O Si O O Si O O O Si Si O O O O O Si O O Si O O Si O O O O Si O O Si O O O O Si O Si O O O Si Si O O Si O O O O O O O O O O O O O O O Hf O O O Hf O O O Hf O O Hf O Hf O O O O Hf O O O Hf O O Hf O O Hf Hf Hf O O O Hf O Hf O O O O O Hf Hf Hf Hf O O O Hf Hf O O Hf O O O Hf Hf Hf O Hf O O O Lu O Lu O Lu O O O Lu Ge O Lu O O O O O O Lu Ge O", "tags": "001111000001101110010001101001100011101001111100110101001111100011011110122121111112121212212111211222211221211221212212121221111222122211212221111111111111111111111", "positions_angstrom": [[3.377, 3.662, 5.828], [4.443, 4.417, 6.812], [7.237, 6.689, 8.975], [0.858, 2.76, 10.573], [2.084, 5.228, 15.466], [6.812, 7.39, 15.298], [4.053, 10.207, 8.277], [3.452, 9.07, 7.274], [10.32, 10.194, 5.642], [0.429, 7.787, 6.925], [9.6, 4.135, 7.139], [6.786, 1.853, 16.72], [4.873, 10.329, 9.705], [0.727, 4.237, 5.184], [3.599, 5.327, 14.952], [4.68, 1.3, 10.331], [2.006, 6.637, 10.966], [1.226, 7.245, 8.273], [0.24, 4.218, 8.258], [9.64, 7.316, 15.08], [5.361, 7.169, 6.756], [0.87, 9.965, 8.096], [9.397, 2.346, 5.151], [1.424, 9.021, 17.193], [0.522, 1.183, 10.135], [4.699, 8.564, 6.37], [8.762, 2.054, 13.315], [9.644, 3.925, 5.552], [10.428, 0.563, 8.772], [0.656, 0.488, 13.961], [9.015, 10.371, 9.117], [4.219, 6.012, 6.689], [7.773, 5.666, 7.784], [6.551, 6.678, 5.764], [7.292, 5.723, 11.901], [4.59, 3.718, 11.025], [0.542, 8.456, 12.973], [0.819, 9.331, 6.596], [0.513, 2.662, 12.105], [2.749, 7.837, 8.111], [1.814, 3.294, 6.031], [8.152, 7.933, 9.465], [10.304, 3.663, 9.7], [5.344, 8.597, 12.954], [3.099, 1.877, 12.563], [3.88, 8.748, 12.218], [6.019, 4.172, 6.419], [0.948, 5.666, 8.369], [7.975, 9.498, 10.016], [6.442, 9.946, 9.607], [9.992, 1.498, 7.518], [1.036, 5.84, 11.958], [1.41, 1.772, 5.62], [3.558, 4.182, 9.854], [2.364, 9.515, 6.146], [7.235, 5.285, 6.274], [6.043, 5.914, 12.985], [2.327, 3.146, 10.11], [1.112, 7.554, 9.91], [8.751, 3.621, 13.512], [4.413, 2.201, 11.667], [4.112, 3.984, 8.336], [5.928, 7.349, 8.284], [10.37, 1.303, 5.937], [3.032, 5.676, 10.121], [8.473, 6.728, 12.28], [1.483, 3.366, 7.629], [8.401, 9.808, 11.52], [4.125, 9.375, 10.775], [6.893, 5.825, 10.334], [3.018, 7.444, 11.952], [8.346, 4.826, 5.158], [0.357, 3.076, 15.809], [3.342, 5.336, 22.032], [10.341, 0.084, 22.029], [8.292, 1.003, 19.921], [6.84, 7.863, 21.842], [8.204, 8.771, 17.965], [9.299, 5.407, 16.987], [3.526, 7.614, 19.579], [5.059, 3.702, 19.37], [10.112, 2.309, 18.159], [0.584, 7.684, 17.689], [10.342, 3.862, 23.417], [10.234, 9.472, 19.562], [8.59, 2.568, 23.789], [6.855, 6.516, 17.976], [1.591, 1.198, 22.311], [1.507, 1.957, 20.225], [5.09, 7.82, 23.797], [3.342, 3.86, 23.414], [6.208, 1.01, 17.992], [5.093, 1.197, 22.311], [5.812, 2.026, 15.472], [8.393, 3.668, 19.924], [3.402, 6.268, 18.124], [3.34, 2.609, 21.828], [9.08, 3.496, 16.622], [5.024, 1.333, 20.245], [1.595, 5.008, 23.848], [3.341, 0.082, 22.026], [8.591, 6.454, 22.329], [1.59, 2.568, 23.782], [5.206, 6.564, 20.151], [8.36, 7.177, 16.536], [8.592, 10.264, 23.845], [10.342, 5.338, 22.036], [6.852, 7.71, 19.545], [10.34, 9.117, 23.424], [1.546, 1.95, 17.052], [4.872, 4.779, 15.853], [5.091, 2.566, 23.783], [10.334, 2.613, 21.83], [10.333, 3.408, 19.866], [5.092, 5.007, 23.847], [10.372, 7.534, 19.7], [10.332, 7.864, 21.842], [8.589, 7.821, 23.804], [0.634, 10.475, 17.291], [6.84, 2.611, 21.829], [7.908, 3.852, 14.94], [8.591, 1.201, 22.314], [6.776, 2.501, 19.657], [5.094, 6.449, 22.325], [6.843, 3.86, 23.417], [3.083, 9.687, 13.317], [5.202, 8.904, 19.165], [0.249, 5.216, 19.256], [4.565, 10.283, 17.818], [3.341, 9.116, 23.42], [6.843, 5.336, 22.034], [1.592, 10.263, 23.842], [9.199, 0.131, 18.378], [5.09, 10.263, 23.843], [1.589, 7.821, 23.796], [8.593, 5.009, 23.849], [10.161, 6.645, 13.261], [3.389, 2.504, 19.684], [6.842, 9.115, 23.423], [8.314, 1.321, 16.569], [1.592, 6.45, 22.325], [6.842, 0.083, 22.029], [3.339, 7.861, 21.84], [8.567, 6.846, 20.209], [1.432, 5.521, 17.483], [4.016, 6.878, 14.627], [1.693, 3.159, 13.879], [7.052, 3.301, 17.534], [4.249, 0.864, 14.381], [1.821, 8.826, 15.639], [10.032, 4.585, 13.679], [2.226, 3.55, 18.142], [9.831, 0.654, 12.327], [5.622, 7.285, 14.074], [3.236, 1.219, 18.108], [5.852, 3.736, 14.027], [7.668, 4.191, 12.37], [2.674, 1.862, 15.407], [4.691, 9.989, 15.97], [2.765, 9.032, 18.166], [5.54, 1.996, 12.836], [3.671, 4.258, 13.727], [5.264, 5.16, 17.895], [1.437, 9.465, 14.046], [1.719, 7.018, 20.248]]}, "structure_after_r2SCAN": {"cell_angstrom": [10.5, 10.5, 29.0], "elements": "O Si Si Si O O O Si O O O Si Si O Si O Si Si Si O Si O O Si O O O Si Si O O O O O Si O O Si O O Si O O O O Si O O Si O O O O Si O Si O O O Si Si O O Si O O O O O O O O O O O O O O O Hf O O O Hf O O O Hf O O Hf O Hf O O O O Hf O O O Hf O O Hf O O Hf Hf Hf O O O Hf O Hf O O O O O Hf Hf Hf Hf O O O Hf Hf O O Hf O O O Hf Hf Hf O Hf O O O Lu O Lu O Lu O O O Lu Ge O Lu O O O O O O Lu Ge O", "tags": "001111000001101110010001101001100011101001111100110101001111100011011110122121111112121212212111211222211221211221212212121221111222122211212221111111111111111111111", "positions_angstrom": [[3.377, 3.662, 5.828], [4.443, 4.417, 6.812], [7.238, 6.693, 8.957], [0.859, 2.757, 10.558], [2.027, 5.251, 15.271], [6.799, 7.464, 15.198], [4.053, 10.207, 8.277], [3.452, 9.07, 7.274], [10.32, 10.194, 5.642], [0.429, 7.787, 6.925], [9.6, 4.135, 7.139], [6.683, 1.797, 16.605], [4.877, 10.356, 9.682], [0.727, 4.237, 5.184], [3.567, 5.372, 14.819], [4.698, 1.351, 10.244], [2.026, 6.627, 10.937], [1.226, 7.245, 8.273], [0.24, 4.218, 8.258], [9.605, 7.264, 14.968], [5.361, 7.169, 6.756], [0.87, 9.965, 8.096], [9.397, 2.346, 5.151], [1.311, 8.926, 17.057], [0.577, 1.18, 10.104], [4.699, 8.564, 6.37], [8.7, 2.005, 13.236], [9.644, 3.925, 5.552], [10.428, 0.563, 8.772], [0.536, 0.36, 13.982], [9.021, 10.393, 9.166], [4.219, 6.012, 6.689], [7.773, 5.666, 7.784], [6.551, 6.678, 5.764], [7.278, 5.705, 11.845], [4.6, 3.745, 10.996], [0.558, 8.365, 12.84], [0.819, 9.331, 6.596], [0.478, 2.622, 12.079], [2.749, 7.837, 8.111], [1.814, 3.294, 6.031], [8.162, 7.935, 9.436], [10.291, 3.648, 9.691], [5.336, 8.635, 12.872], [3.059, 1.89, 12.457], [3.861, 8.764, 12.163], [6.019, 4.172, 6.419], [0.948, 5.666, 8.369], [7.965, 9.484, 10.013], [6.437, 9.94, 9.603], [9.992, 1.498, 7.518], [1.103, 5.764, 11.926], [1.41, 1.772, 5.62], [3.558, 4.211, 9.838], [2.364, 9.515, 6.146], [7.235, 5.285, 6.274], [6.055, 5.932, 12.943], [2.316, 3.198, 10.113], [1.104, 7.55, 9.91], [8.707, 3.572, 13.406], [4.391, 2.216, 11.591], [4.112, 3.984, 8.336], [5.928, 7.349, 8.284], [10.37, 1.303, 5.937], [3.06, 5.715, 10.057], [8.502, 6.669, 12.18], [1.483, 3.366, 7.629], [8.364, 9.744, 11.53], [4.08, 9.449, 10.752], [6.855, 5.828, 10.295], [3.054, 7.431, 11.902], [8.346, 4.826, 5.158], [0.298, 3.144, 15.745], [3.193, 5.264, 21.877], [10.192, 0.013, 21.874], [8.185, 0.933, 19.798], [6.692, 7.791, 21.686], [8.118, 8.723, 17.873], [9.199, 5.365, 16.864], [3.381, 7.524, 19.424], [4.925, 3.612, 19.244], [10.01, 2.203, 18.016], [0.439, 7.604, 17.538], [10.193, 3.79, 23.262], [10.173, 9.422, 19.412], [8.441, 2.496, 23.634], [6.754, 6.463, 17.815], [1.442, 1.126, 22.156], [1.364, 1.872, 20.068], [4.942, 7.748, 23.642], [3.193, 3.788, 23.259], [6.083, 0.95, 17.861], [4.944, 1.125, 22.156], [5.706, 2.029, 15.371], [8.254, 3.585, 19.764], [3.243, 6.173, 17.99], [3.191, 2.537, 21.673], [8.979, 3.454, 16.525], [4.87, 1.23, 20.085], [1.446, 4.936, 23.693], [3.192, 0.01, 21.87], [8.442, 6.382, 22.173], [1.442, 2.496, 23.627], [5.074, 6.474, 19.982], [8.321, 7.158, 16.428], [8.443, 10.193, 23.69], [10.193, 5.266, 21.881], [6.727, 7.636, 19.383], [10.191, 9.045, 23.269], [1.443, 1.867, 16.884], [4.802, 4.794, 15.745], [4.942, 2.495, 23.628], [10.185, 2.541, 21.675], [10.185, 3.311, 19.727], [4.943, 4.935, 23.692], [10.235, 7.481, 19.549], [10.183, 7.792, 21.687], [8.44, 7.75, 23.648], [0.527, 10.381, 17.111], [6.691, 2.539, 21.674], [7.863, 3.817, 14.83], [8.442, 1.129, 22.159], [6.632, 2.423, 19.51], [4.945, 6.377, 22.17], [6.694, 3.788, 23.261], [3.027, 9.676, 13.254], [5.072, 8.807, 19.016], [0.144, 5.088, 19.103], [4.439, 10.21, 17.708], [3.192, 9.044, 23.265], [6.694, 5.264, 21.878], [1.444, 10.191, 23.687], [9.122, 0.084, 18.254], [4.941, 10.191, 23.688], [1.44, 7.749, 23.64], [8.444, 4.937, 23.694], [10.165, 6.578, 13.178], [3.246, 2.42, 19.524], [6.693, 9.043, 23.268], [8.204, 1.259, 16.437], [1.443, 6.378, 22.17], [6.693, 0.011, 21.874], [3.19, 7.789, 21.685], [8.436, 6.775, 20.064], [1.296, 5.394, 17.305], [4.0, 6.92, 14.54], [1.663, 3.279, 13.789], [6.944, 3.247, 17.415], [4.17, 0.868, 14.277], [1.769, 8.692, 15.528], [9.994, 4.527, 13.572], [2.149, 3.461, 17.977], [9.816, 0.606, 12.279], [5.606, 7.328, 13.991], [3.084, 1.12, 17.969], [5.802, 3.734, 13.924], [7.623, 4.157, 12.279], [2.585, 1.891, 15.263], [4.566, 9.961, 15.859], [2.634, 8.948, 18.045], [5.5, 1.977, 12.765], [3.658, 4.313, 13.59], [5.146, 5.116, 17.806], [1.387, 9.374, 13.96], [1.567, 6.939, 20.096]]}, "run_times": ["melt and quench of 2 cells with the learned potential PET-MAD, 64 runs (165 atoms): 2,014 to 6,081 s each on 4 vCPUs (AMD EPYC, Intel Xeon).", "r²SCAN relaxation, 128 runs (165 atoms): 111 to 1,196 s each on 16 vCPUs (AMD EPYC, Intel Xeon).", "HSE06 single point, 4 runs (165 atoms): 721 to 975 s each on 16 vCPUs (AMD EPYC, Intel Xeon)."]}